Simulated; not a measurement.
{"formula": "Ba2(NO3)(OH)3", "space_group": "P-62m", "property": "lattice thermal conductivity", "of": {"temperature_K": 600}, "method": {"name": "the phonons' Boltzmann equation with three-phonon, four-phonon and isotope scattering, and wave-like tunnelling between branches, on forces from r²SCAN", "program": "The DFT code, phono3py 4.13 and FourPhonon 1.3, with our own scripts for the force constants", "known_error": "In our tests near 300 K, some in PBEsol, crystals that were too anharmonic for this method or had imaginary modes came out at 0.3 to 4 times the measured value."}, "notes": ["An element's sites are numbered in the order in which the structure lists them.", "Wavevectors q are in the reciprocal axes of the conventional cell.", "The remaining notes are on the crystal's structure and ground state.", "The gap in r²SCAN is typically 20 to 30% too narrow, by our tests."], "caution": "Some of these results are doubtful; see the notes after them.", "structure": {"cell": {"a": 6.94, "c": 3.809}, "sites": [["Ba", "2c", "1/3", "2/3", 0], ["N", "1a", 0, 0, 0], ["H", "3g", 0.3092, 0, 0.5], ["O", "3f", 0.8194, 0, 0], ["O", "3g", 0.4484, 0, 0.5]], "relaxed_in": "r²SCAN", "starting_structure": "a measured one from the Crystallography Open Database"}, "values": {"conductivity_W_per_m_K": null}, "ground_state": {"method": "r²SCAN", "program": "dft", "energy_above_hull_meV_per_atom": 0, "magnetic_order": "none"}, "notes_on_the_results": {"notes": ["The conductivity isn't settled, since at 600 K the calculated widths of its phonons are on average 67.6% of their frequencies, counting none as over 100%, and we trust this perturbation theory only up to 8%. Without four-phonon scattering, whose calculated rates are unsure once they are so high, the mean width would be 10.1%. The fitted force constants give no imaginary phonon.", "The solution itself came to 0.96 W/(m K), as a mean over directions. That and the figures below may be far off, and count as no values. In our tests, crystals that were too anharmonic mostly came out at 0.4 to 0.9 times their measured conductivities, but CuI at 4 times. The force constants were fitted to the forces in 90 randomly displaced supercells, with Born charges found by perturbation theory with r²SCAN.", "By direction, the solution came to 1.34 W/(m K) in the plane of a and b, and 0.20 along c.", "The heat capacity is 2.57 MJ/(m³ K). In displacements as large as classical thermal motion's, the cubic forces are 25% of the harmonic ones. The strongest bonds set that figure, which says little of a loosely held atom. Over all the modes, most of which carry little heat, the phonons' widths are on average 67.6% of their frequencies, and would be 10.1% without four-phonon scattering. Four-phonon collisions make 49% of the scattering of those that carry the heat.", "Half of the heat is carried by phonons below 229 cm⁻¹, and nine tenths below 295, in a spectrum that reaches 3774 and whose widest gap runs from 1438 to 3772. Half is carried by free paths of over 0.14 nm, in modes that hold 6.0% of the heat capacity. Half is carried by phonons that are faster than 1.1 km/s, and half by those that live longer than 0.11 ps. These medians follow whichever modes still carry the heat, so more scattering can raise them. Those figures are of the mean over directions. In the worst one, half of the heat is carried by modes that hold 2.5% of the heat capacity, and the carriers' velocities have a median component that way of 1.4 km/s, and their lifetimes a median of 0.10 ps. In the best, those are 2.9%, 0.65 km/s and 0.16 ps.", "By frequency, in steps of 50 cm⁻¹ from zero, the shares of the heat are 3, 7, 24, 3, 32, 23 and 7%. By branch, counted from the lowest at each wavevector, the first 6 carry 0, 3, 0, 0, 1 and 2%, and the other 30 together 93%.", "These are the 8 modes with the largest shares of the heat on this mesh of 735 wavevectors, each with its number of equivalent wavevectors, its frequency, speed and lifetime, and their joint share: branch 2 at q = (1/7, 0, 0), ×6, 16 cm⁻¹, 1.9 km/s, 0.37 ps, 2.0%; branch 20 at q = (1/7, 0, 1/3), ×12, 258 cm⁻¹, 3.0 km/s, 0.11 ps, 1.6%; branch 20 at q = (2/7, 1/7, 2/5), ×24, 256 cm⁻¹, 2.0 km/s, 0.11 ps, 1.5%; branch 20 at q = (2/7, 1/7, 1/3), ×24, 266 cm⁻¹, 2.3 km/s, 0.09 ps, 1.4%; branch 20 at q = (1/7, 1/7, 1/3), ×12, 261 cm⁻¹, 2.8 km/s, 0.10 ps, 1.2%; branch 11 at q = (2/7, 1/7, 1/3), ×24, 128 cm⁻¹, 1.6 km/s, 0.14 ps, 1.1%; branch 21 at q = (2/7, 1/7, 2/15), ×24, 307 cm⁻¹, 2.0 km/s, 0.08 ps, 1.1%; branch 20 at q = (1/7, 1/7, 2/5), ×12, 247 cm⁻¹, 2.1 km/s, 0.14 ps, 1.0%. The modes nearest Γ also stand for the longer waves that the mesh misses, so their shares, and those of the lowest frequencies, depend on the mesh. The four-phonon rates are sampled at random, so the lifetime and share of a mode that is scattered mostly that way can be far off.", "It would be 69% higher without four-phonon scattering, the same with one isotope of each element, and the same by relaxation times, which treat every collision as resisting the flow. Tunnelling between modes gives 97% of it, or 0.93 W/(m K), which is left out of the shares of the heat above. In grains of 100 nm, whose walls scatter every phonon, it is 0.96 W/(m K), or 100% as much. Of the heat in those grains, tunnelling aside, half is carried below 229 cm⁻¹ and nine tenths below 295, and the lowest three branches carry 3%. With the bulk crystal's tunnelling, the conductivity within such a grain is 1.34 W/(m K) along a, 1.34 along b and 0.20 along c. Tunnelling isn't calculated again for the mean values without four-phonon scattering, with one isotope of each element and in grains, but is held at 0.93 W/(m K).", "By the fitted force constants, the lowest optical mode at Γ is 35 cm⁻¹, moving the atoms mostly along c, with 99% of its kinetic energy on O (99% on O1); and the lowest mode of the waves that double the cell, at M, is 35 cm⁻¹, moving the atoms mostly along c, with 65% of its kinetic energy on O (60% on O1) and 35% on Ba. Under 40 cm⁻¹ the fit can be off by tens of cm⁻¹, and can hide a weak instability.", "At 600 K its phonons are strongly damped. Heat then also shifts their frequencies, which is left out, and can change the value by a third or more. The widths and the four-phonon share may be too high, and the conductivity too low, since the crystal has stiff bonds, with phonons up to 3774 cm⁻¹, and where such bonds swing, as in a molecular ion, this method can overstate four-phonon scattering. Hydrogen's zero-point motion is large, and its effect on the force constants is left out. In our test, r²SCAN gave LiH 1.5 times its measured conductivity, and NaH 3 times a pressed pellet's.", "In its harmonic spectrum, by frozen waves, a mode at Γ or on the zone's boundary is too soft, beside the calculation's noise, to be sure of its frequency or that it's real."]}, "run_times": {"this_property": ["Drawing of randomly displaced supercells: 2 s on 4 vCPUs (AMD EPYC).", "r²SCAN single point, 80 runs: from 11 s (36 atoms, 2×2×2 k-mesh) to 22 s (48 atoms, 2×2×2 k-mesh) on 4 vCPUs (AMD EPYC), summing to 19 min.", "r²SCAN single point, 14 runs: from 7 s (36 atoms, 18 k-points) to 14 s (60 atoms, 2×2×2 k-mesh) on 16 vCPUs (AMD EPYC), summing to 2.2 min.", "r²SCAN DFPT permittivity and Born charges with their ground state (12 atoms, 96 k-points, further k-points of its own for the field's response): 12 s on 16 vCPUs (AMD EPYC).", "phono3py and FourPhonon, phonon Boltzmann transport with three-phonon scattering and randomly sampled four-phonon processes, after a fit of force constants to given forces (12 atoms, 735 three-phonon q-points): 1.8 min on 16 vCPUs (Intel Xeon).", "Together these used 2.3 vCPU-hours."]}}